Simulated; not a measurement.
{"formula": "Pd4CuSb", "space_group": "Cmmm", "property": "plasma frequency and Fermi velocity", "method": {"name": "r²SCAN", "program": "The DFT code and BoltzTraP2 26.3.1", "known_error": "In our tests on 28 metals, its plasma frequencies missed the measured ones by 13% in the median and were mostly too high, most of all in the magnets Fe and FeSn, at 1.7 and 2.6 times the measured."}, "notes": ["BoltzTraP2 interpolated the bands from 932 irreducible k-points. The sums over the Fermi surface are at 300 K, without spin–orbit coupling. The plasma frequency is Drude's, unscreened. All electrons are taken to have one mean free path λ, which isn't calculated. Correlations that make electrons heavier are left out."], "values": {"plasma_frequency_eV": 5.85, "rms_fermi_velocity_1e5_m_per_s": 7.13, "resistivity_times_mean_free_path_1e-16_ohm_m2": 10.7, "lowest_plasma_frequency_eV": 5.65, "highest_plasma_frequency_eV": 5.99, "resistivity_times_mean_free_path_along_best_axis_1e-16_ohm_m2": 9.86, "resistivity_times_mean_free_path_along_worst_axis_1e-16_ohm_m2": 11.7}, "structure": {"cell": {"a": 4.333, "b": 9.854, "c": 4.31}, "sites": [["Pd", "4i", 0, 0.3434, 0], ["Pd", "4j", 0, 0.1566, 0.5], ["Cu", "2a", 0, 0, 0], ["Sb", "2c", 0.5, 0, 0.5]], "relaxed_in": "r²SCAN", "starting_structure": "a calculated one from the Alexandria database"}, "ground_state": {"method": "r²SCAN", "program": "dft", "energy_above_hull_meV_per_atom": 30, "magnetic_order": "none"}, "notes_on_the_results": {"notes": ["The plasma frequency is 5.99 eV along c, 5.90 along b and 5.65 along a, with a root mean square of 5.85. On their own k-mesh, these sums have 0.40 states per eV and atom at the Fermi level.", "The resistivity times λ is 9.86 × 10⁻¹⁶ Ω m² along c, 10.7 along a and 11.7 along b, with a harmonic mean of 10.7."]}, "run_times": {"this_property": ["r²SCAN single point with band energies, 3 runs (6 atoms, 504 k-points): from 16 s (bands at 150 k-points) to 36 s (bands at 320 k-points) on 4 vCPUs (AMD EPYC), summing to 77 s.", "r²SCAN single point with band energies, 2 runs (6 atoms, 504 k-points): 9 s (bands at 348 k-points) and 14 s (bands at 932 k-points) on 16 vCPUs (AMD EPYC).", "BoltzTraP2, band interpolation and Boltzmann transport, 3 runs (6 atoms, 5 bands): from 9 s (348 irreducible k-points) to 13 s (932 irreducible k-points) on 4 vCPUs (Intel Xeon), summing to 32 s.", "Together these used 13 vCPU-minutes."]}}